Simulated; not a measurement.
{"formula": "BiCu3S3", "space_group": "P2_12_12_1", "property": "the optical frequencies, with the atoms that move in each", "method": {"name": "lattice dynamics at Γ, starting from the crystal as relaxed in vdW-DF3-opt2", "program": "VASP 6.6.1", "run_in": "vdW-DF3-opt2", "as_run": ["VASP calculated the vibrations at Γ from displacements in vdW-DF3-opt2, for the relaxed crystal."], "in_general": "The harmonic frequencies at the zone centre of the primitive cell are calculated in the ground state's own method and magnetic order, for a metal or an insulator. They leave out the longitudinal shift, anharmonicity and the rest of the zone, so they can't show that a crystal is stable. Against 15 or more crystals' measurements, r²SCAN's and HSE06's highest frequency was typically 2 or 3% off, more if soft. Our DFT code gives the force constants, or VASP the forces on displaced atoms, from which our own scripts take them. The scripts impose the crystal's symmetry and the acoustic sum rule, and find the modes."}, "notes": ["VASP calculated the vibrations at Γ from displacements in vdW-DF3-opt2, for the relaxed crystal."], "structure": {"cell": {"a": 6.56, "b": 7.48, "c": 10.608}, "sites": [["Bi", "4a", 0.1199, 0.1682, 0.2606], ["Cu", "4a", 0.0184, 0.5497, 0.5453], ["Cu", "4a", 0.0381, 0.1967, 0.6011], ["Cu", "4a", 0.1163, 0.3734, 0.9196], ["S", "4a", 0.1021, 0.8077, 0.4247], ["S", "4a", 0.1164, 0.8238, 0.0698], ["S", "4a", 0.1331, 0.5497, 0.7457]], "relaxed_in": "vdW-DF3-opt2", "starting_structure": "a measured one from the Crystallography Open Database"}, "values": {"lowest_optical_vibration_at_Γ_in_cm⁻¹": 23, "highest_vibration_at_Γ_without_the_longitudinal_shift_in_cm⁻¹": 345}, "notes_on_the_results": {"notes": ["Optical vibrations at Γ in cm⁻¹, each with the element that has the largest share of its kinetic energy: 23 (50% Bi), 35 (77% Bi), 40 (64% Cu), 41 (62% Bi), 42 (78% Bi), 43 (89% Cu), 45 (71% Bi), 46 (48% Cu), 47 (52% Bi), 47 (55% Cu), 54 (62% Cu), 54 (49% Cu), 57 (50% Cu), 58 (78% Cu), 60 (62% Cu), 62 (86% Cu), 62 (80% Cu), 62 (76% Cu), 64 (68% Cu), 70 (70% Cu), 71 (69% Bi), 73 (79% Cu), 73 (62% Cu), 75 (57% Bi), 76 (80% Cu), 79 (72% Cu), 82 (59% Cu), 86 (87% Cu), 87 (89% Cu), 88 (87% Cu), 88 (81% Cu), 99 (78% Cu), 101 (81% Cu), 102 (85% Cu), 106 (76% Cu), 120 (72% Cu), 122 (60% Cu), 126 (81% Cu), 127 (74% Cu), 135 (83% Cu), 139 (84% Cu), 142 (79% Cu), 147 (72% Cu), 151 (76% Cu), 151 (67% Cu), 198 (66% S), 199 (82% S), 200 (70% S), 203 (80% S), 215 (77% S), 217 (66% S), 219 (65% S), 222 (70% S), 226 (77% S), 228 (72% S), 236 (80% S), 239 (67% S), 246 (86% S), 247 (82% S), 253 (84% S), 254 (75% S), 256 (90% S), 259 (86% S), 262 (92% S), 273 (85% S), 279 (92% S), 279 (88% S), 292 (92% S), 301 (91% S), 301 (81% S), 306 (83% S), 313 (80% S), 313 (85% S), 314 (88% S), 317 (88% S), 322 (86% S), 324 (90% S), 338 (85% S), 338 (84% S), 340 (85% S), 345 (81% S). In a polar crystal these are the transverse frequencies.", "Each element's frequency in cm⁻¹, if one of its atoms moved in every primitive cell, all in step, with the other atoms held, as a root mean square over sites and directions: Bi 87, Cu 136 and S 251. The root mean square of all the frequencies at Γ, with the three acoustic ones as zero, is 190 cm⁻¹."]}, "run_times": {"this_calculation": ["VASP, vdW-DF3-opt2 forces in one displaced cell for Γ phonons, 42 runs (28 atoms, 48 k-points): 7.4 to 16 min each on 16 vCPUs, summing to 8.2 h."]}}